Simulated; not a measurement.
{"formula": "BaO", "space_group": "P6_3/mmc", "property": "point defect", "of": {"defect": "O vacancy"}, "method": {"name": "HSE06 supercell at one k-point, with the atoms held where r²SCAN left them after a search in PBEsol, and corrected for its size", "program": "VASP 6.6.1, with our DFT code for the band gap and the permittivities, and pydefect 0.10.1 for the correction", "known_error": "Seven anion vacancies' levels were 0.5 eV from measured ones on average."}, "notes": ["Charges from +2 to 0 were calculated, in a supercell of 48 atoms whose images lie 10.1 Å apart. There, at one mean-value k-point, away from Γ, VASP relaxed six defect structures with PBEsol, and then, with r²SCAN, the best at each charge that the defect held. A relaxation stops, often at its first step in the second functional, once it is predicted to gain under 4 meV more in the first or 8 meV in the second, and that gain is counted. One that runs out of steps may have up to 50 meV left. The size correction (after Kumagai and Oba) uses a static permittivity of 16 to 38 by axis.", "The remaining notes are on the crystal's structure and ground state.", "A real form can lie above another if it is made at high pressure or temperature. DFT can also misrank two forms, as r²SCAN puts rutile above anatase, and hcp Co above bcc.", "The gap in r²SCAN is typically 20 to 30% too narrow, by our tests."], "caution": "Some of these results are doubtful; see the notes after them.", "structure": {"cell": {"a": 3.787, "c": 6.616}, "sites": [["Ba", "2c", "1/3", "2/3", 0.25], ["O", "2a", 0, 0, 0]], "relaxed_in": "r²SCAN", "starting_structure": "a calculated one from the Materials Project"}, "values": {"host_band_gap_eV": 3.81, "stable_charges": [2, 1, 0], "further_charges_may_be_stable": true, "transition_levels": [{"charges": "+2/+1", "above_valence_band_eV": 2.15, "below_conduction_band_eV": 1.66}, {"charges": "+1/0", "above_valence_band_eV": 3.34, "below_conduction_band_eV": 0.47}]}, "ground_state": {"method": "r²SCAN", "program": "our DFT code", "energy_above_hull_meV_per_atom": 15, "magnetic_order": "none"}, "notes_on_the_results": {"notes": ["VASP then ran HSE06 on three of the defect's structures and on the perfect cell, with the atoms held. Those are the states that were stable in r²SCAN or might become so, and the hybrid hasn't tested any other charge. The valence-band top is the perfect cell's highest level, moved by r²SCAN's step from its k-point to the true top, and the gap of 3.8 eV is HSE06's by our DFT code.", "As the Fermi level rises through the gap, the defect's charge goes from +2 to +1, then 0. (+2/+1) lies 2.15 eV above the valence-band top and 1.66 eV below the conduction-band bottom. (+1/0) lies 3.34 eV above the valence-band top and 0.47 eV below the conduction-band bottom. No negative state was found to be stable in the gap.", "Counting from the valence-band top, the study from r²SCAN's energies, in the same gap, has (+2/+1) at 2.14 eV; (+1/0) at 3.35 eV.", "At a charge of +2, its 6 nearest Ba (at first 2.74 Å away) move about 0.15 Å outwards, and its 2 nearest O (at first 3.31 Å away) move about 0.3 Å inwards. At a charge of +1, with one unpaired electron and 85% of the atoms' spin on six Ba, its 6 nearest Ba (at first 2.74 Å away) move about 0.1 Å outwards, and its 2 nearest O (at first 3.31 Å away) move about 0.1 Å inwards. At a charge of 0, its 6 nearest Ba (at first 2.74 Å away) move about 0.1 Å outwards, and its 2 nearest O (at first 3.31 Å away) move about 0.05 Å inwards.", "No run was made at a negative charge, since the search stops where PBEsol shows no level of the defect's own for more electrons, so such a state isn't ruled out.", "HSE06 often makes so wide a gap too narrow, by a few tenths of an eV or, in the widest, by over 2 eV, so levels may lie further from one edge or both than is given, and one just inside the true gap may be missed.", "The remaining notes are on the crystal's structure and ground state.", "The crystal lies 15 meV per atom above another structure of this formula, a measured one (COD 9008599) in space group Fm-3m."]}, "run_times": {"this_property": ["Our DFT code, r²SCAN single point (4 atoms, 144 k-points): 4 s on 4 vCPUs (Intel Xeon).", "Our DFT code, HSE06 single point with band energies (4 atoms, 144 k-points, bands at 1 k-point): 7 s on 16 vCPUs (AMD EPYC).", "Our DFT code, r²SCAN single point with band energies (4 atoms, 320 k-points, bands at 4 k-points): 7 s on 4 vCPUs (Intel Xeon Platinum 8259CL).", "Our DFT code, r²SCAN DFPT Γ-point phonons, permittivity and Born charges with their ground state (4 atoms, 196 k-points, 196-point k-mesh for the density and further k-points of its own for the field's response): 15 s on 4 vCPUs (Intel Xeon 6975P-C).", "pydefect, finite-size charge corrections, 8 runs: 2 s each on 4 vCPUs, summing to 16 s.", "Its runs, timed or not, include those on the perfect crystal, and the semilocal search for the defect's structures."]}}